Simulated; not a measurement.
{"formula": "Li4BaCu3F12", "space_group": "Im-3", "property": "band gap and magnetic moments under pressure", "method": {"name": "r²SCAN, from cells of slightly less and more volume with the shape and atoms relaxed, at 0 K", "program": "dft", "known_error": "In our tests of r²SCAN on nine mostly stiff crystals without moments, the gap's dE/d ln V was on average 1.0 eV from the measured one and its dE/dP 7 meV per GPa, though a soft crystal's error per GPa can be many times that, and those tests say nothing of a magnet's slopes."}, "notes": ["The remaining notes are on the crystal's structure and ground state.", "r²SCAN can choose the wrong magnetic order, or give one to a crystal that really has none."], "caution": "Some of these results are doubtful; see the notes after them.", "structure": {"cell": {"a": 7.532}, "sites": [["Li", "8c", 0.25, 0.25, 0.25], ["Ba", "2a", 0, 0, 0], ["Cu", "6b", 0, 0.5, 0.5], ["F", "24g", 0, 0.1745, 0.317]], "relaxed_in": "r²SCAN", "starting_structure": "a calculated one from the Alexandria database"}, "values": {"gap_slope_with_pressure_meV_per_GPa": -4.1, "gap_slope_with_log_volume_eV": 0.29, "least_direct_gap_slope_with_log_volume_eV": 0.31, "log_moment_slope_with_log_volume": 0.05, "hydrostatic_bulk_modulus_GPa": 69.6}, "ground_state": {"method": "r²SCAN", "program": "dft", "energy_above_hull_meV_per_atom": 0, "band_gap_eV": 2.36, "magnetic_order": "ferromagnetic", "kind_of_order_is_decided_in_this_method": false}, "notes_on_the_results": {"notes": ["With 2% less and more volume (steps of 0.02 in ln V), and the shape and atoms relaxed, in the same magnetic order, the pressure changes by +1.46 and −1.33 GPa, which is a bulk modulus of 69.6 GPa.", "The r²SCAN gap changes by −6 meV when squeezed and by +5 meV when stretched, so dE/d ln V is 0.29 eV and dE/dP is −4.1 meV per GPa.", "The least direct gap changes by −6 meV when squeezed and by +6 meV when stretched, so its dE/d ln V is 0.31 eV and its dE/dP is −4.5 meV per GPa.", "The integral of the spin density's size, which is 0.16 μB per atom, changes by −0.09% when squeezed and by +0.09% when stretched, so d ln m/d ln V is 0.05. The net moment doesn't change.", "A slope of under 1 eV in the volume is within the method's error, so even its sign is unsure.", "The remaining notes are on the crystal's structure and ground state.", "The magnetic order is undecided, since the lowest states are too close to rank with confidence.", "Without a U, the gap in r²SCAN of a compound with moments on an open d shell can be several times too narrow."]}, "run_times": {"this_property": ["r²SCAN relaxation in a fixed cell, 3 runs (20 atoms, 6×6×6 k-mesh, spin-polarised): from 9 s (1 step) to 17 s (3 steps) on 16 vCPUs (Intel Xeon), summing to 41 s.", "r²SCAN single point with band energies, 3 runs (20 atoms, 6×6×6 k-mesh, spin-polarised): from 10 s to 15 s (both of those: bands at 29 k-points) on 16 vCPUs (Intel Xeon), summing to 39 s.", "Together these used 21 vCPU-minutes."]}}